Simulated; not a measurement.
{"series": "On α-AlF₃(01-12) at its fivefold site, one Al atom takes one OH after another", "what_changes": "their number", "about": "These values are gathered from the members' own records, and the series may have further members that aren't given here. A pair of members is compared in the methods that have both. The methods disagree on it if two put it in opposite orders, each by more than any stated margin, and it's otherwise too close to tell if one is within that margin. Signs are counted likewise. A percentage is null where the mean size is within the margin. Agreement between methods doesn't show that they're right.", "quantities": [{"quantity": "the energy to take up the last ligand from its acid, in eV", "methods_and_checks": ["A model of a step in thermal atomic layer etching. Materials and reagents are varied systematically, so this pair needn't be a known or workable etch. Each value is the energy of its equation's right side less the left, so a large positive one is a very unfavourable step. What isn't in square brackets is a gas. Each gas is the one written molecule, though some would condense or form dimers, as those of Al and Ga do strongly. Plane-wave PAW DFT, with no zero-point terms. Learned potentials proposed the structures, r²SCAN+rVV10 converged them, and any other method is a single point on those. RPBE has no dispersion term, so can put a state that dispersion binds, as it does a large adsorbed molecule, far too high. This sort missed our check against the temperatures at which chlorosilanes and TiCl₄ begin to etch fluoride powders, which tests only an order. Over 17 cases, the energy of an atom's whole removal from one flat face in r²SCAN+rVV10 put 28 of 38 like pairs (74%) in the measured order, where the mark was 75% and chance gives 50%. Those cases rest on seven slabs, and no other ligand or sort of surface was tested. With two or more ligands on the atom, one search alone can miss a far lower form. "], "members": [{"member": "1", "note": "[surface] + H₂O → [Al with 1 OH] + HF.", "r²SCAN+rVV10": 0.09, "HSE06-D3(BJ)": 0.06, "rev-vdW-DF2": 0.04, "RPBE": 0.17, "ωB97M-V": 0.05}, {"member": "2", "note": "[Al with 1 OH] + H₂O → [Al with 2 OH] + HF.", "r²SCAN+rVV10": 0.23, "HSE06-D3(BJ)": 0.18, "rev-vdW-DF2": 0.2, "RPBE": 0.32, "ωB97M-V": 0.19}, {"member": "3", "note": "[Al with 2 OH] + H₂O → [Al with 3 OH] + HF.", "r²SCAN+rVV10": 0.46, "HSE06-D3(BJ)": 0.42, "rev-vdW-DF2": 0.43, "RPBE": 0.58, "ωB97M-V": 0.43}], "agreement": {"margin": 0.03, "all methods but RPBE": {"on_each_member's_sign": {"agree": 3, "disagree": 0}, "on_each_pair's_order": {"agree": 3, "disagree": 0}}, "all methods": {"on_each_member's_sign": {"agree": 3, "disagree": 0}, "on_each_pair's_order": {"agree": 3, "disagree": 0}}, "HSE06-D3(BJ) against r²SCAN+rVV10": {"on_each_member's_sign": {"agree": 3, "disagree": 0}, "on_each_pair's_order": {"agree": 3, "disagree": 0}, "mean_difference": -0.04, "mean_absolute_difference_as_percent_of_the_mean_size": 15.4, "mean_absolute_difference_in_changes_between_members_as_percent_of_their_mean_size": 5.4}, "rev-vdW-DF2 against r²SCAN+rVV10": {"on_each_member's_sign": {"agree": 3, "disagree": 0}, "on_each_pair's_order": {"agree": 3, "disagree": 0}, "mean_difference": -0.0367, "mean_absolute_difference_as_percent_of_the_mean_size": 14.1, "mean_absolute_difference_in_changes_between_members_as_percent_of_their_mean_size": 5.4}, "ωB97M-V against r²SCAN+rVV10": {"on_each_member's_sign": {"agree": 3, "disagree": 0}, "on_each_pair's_order": {"agree": 3, "disagree": 0}, "mean_difference": -0.0367, "mean_absolute_difference_as_percent_of_the_mean_size": 14.1, "mean_absolute_difference_in_changes_between_members_as_percent_of_their_mean_size": 2.7}, "RPBE against r²SCAN+rVV10": {"on_each_member's_sign": {"agree": 3, "disagree": 0}, "on_each_pair's_order": {"agree": 3, "disagree": 0}, "mean_difference": 0.0967, "mean_absolute_difference_as_percent_of_the_mean_size": 37.2, "mean_absolute_difference_in_changes_between_members_as_percent_of_their_mean_size": 10.8}}}, {"quantity": "the energy for the atom to leave with its ligands, in eV", "methods_and_checks": ["A model of a step in thermal atomic layer etching. Materials and reagents are varied systematically, so this pair needn't be a known or workable etch. Each value is the energy of its equation's right side less the left, so a large positive one is a very unfavourable step. What isn't in square brackets is a gas. Each gas is the one written molecule, though some would condense or form dimers, as those of Al and Ga do strongly. Plane-wave PAW DFT, with no zero-point terms. Learned potentials proposed the structures, r²SCAN+rVV10 converged them, and any other method is a single point on those. RPBE has no dispersion term, so can put a state that dispersion binds, as it does a large adsorbed molecule, far too high. This sort missed our check against the temperatures at which chlorosilanes and TiCl₄ begin to etch fluoride powders, which tests only an order. Over 17 cases, the energy of an atom's whole removal from one flat face in r²SCAN+rVV10 put 28 of 38 like pairs (74%) in the measured order, where the mark was 75% and chance gives 50%. Those cases rest on seven slabs, and no other ligand or sort of surface was tested. With two or more ligands on the atom, one search alone can miss a far lower form. "], "members": [{"member": "1", "note": "[Al with 1 OH] → [vacancy] + AlF₂(OH). In r²SCAN+rVV10 the vacancy can heal by 0.7 eV.", "r²SCAN+rVV10": 6.06, "HSE06-D3(BJ)": 5.6, "rev-vdW-DF2": 5.16, "RPBE": 3.52, "ωB97M-V": 5.85}, {"member": "2", "note": "[Al with 2 OH] → [vacancy] + AlF(OH)₂. In r²SCAN+rVV10 the vacancy can heal by 0.7 eV.", "r²SCAN+rVV10": 6.32, "HSE06-D3(BJ)": 5.88, "rev-vdW-DF2": 5.43, "RPBE": 3.69, "ωB97M-V": 6.12}, {"member": "3", "note": "[Al with 3 OH] → [vacancy] + Al(OH)₃. In r²SCAN+rVV10 the vacancy can heal by 0.7 eV.", "r²SCAN+rVV10": 6.38, "HSE06-D3(BJ)": 5.95, "rev-vdW-DF2": 5.5, "RPBE": 3.63, "ωB97M-V": 6.19}], "agreement": {"margin": 0.03, "all methods but RPBE": {"on_each_member's_sign": {"agree": 3, "disagree": 0}, "on_each_pair's_order": {"agree": 3, "disagree": 0}}, "all methods": {"on_each_member's_sign": {"agree": 3, "disagree": 0}, "on_each_pair's_order": {"agree": 2, "disagree": 1}}, "HSE06-D3(BJ) against r²SCAN+rVV10": {"on_each_member's_sign": {"agree": 3, "disagree": 0}, "on_each_pair's_order": {"agree": 3, "disagree": 0}, "mean_difference": -0.443, "mean_absolute_difference_as_percent_of_the_mean_size": 7.1, "mean_absolute_difference_in_changes_between_members_as_percent_of_their_mean_size": 9.4}, "rev-vdW-DF2 against r²SCAN+rVV10": {"on_each_member's_sign": {"agree": 3, "disagree": 0}, "on_each_pair's_order": {"agree": 3, "disagree": 0}, "mean_difference": -0.89, "mean_absolute_difference_as_percent_of_the_mean_size": 14.2, "mean_absolute_difference_in_changes_between_members_as_percent_of_their_mean_size": 6.2}, "ωB97M-V against r²SCAN+rVV10": {"on_each_member's_sign": {"agree": 3, "disagree": 0}, "on_each_pair's_order": {"agree": 3, "disagree": 0}, "mean_difference": -0.2, "mean_absolute_difference_as_percent_of_the_mean_size": 3.2, "mean_absolute_difference_in_changes_between_members_as_percent_of_their_mean_size": 6.3}, "RPBE against r²SCAN+rVV10": {"on_each_member's_sign": {"agree": 3, "disagree": 0}, "on_each_pair's_order": {"agree": 2, "disagree": 1}, "mean_difference": -2.64, "mean_absolute_difference_as_percent_of_the_mean_size": 42.2, "mean_absolute_difference_in_changes_between_members_as_percent_of_their_mean_size": 65.6}}}, {"quantity": "the energy of the whole removal from this site, in eV", "methods_and_checks": ["A model of a step in thermal atomic layer etching. Materials and reagents are varied systematically, so this pair needn't be a known or workable etch. Each value is the energy of its equation's right side less the left, so a large positive one is a very unfavourable step. What isn't in square brackets is a gas. Each gas is the one written molecule, though some would condense or form dimers, as those of Al and Ga do strongly. Plane-wave PAW DFT, with no zero-point terms. Learned potentials proposed the structures, r²SCAN+rVV10 converged them, and any other method is a single point on those. RPBE has no dispersion term, so can put a state that dispersion binds, as it does a large adsorbed molecule, far too high. This sort missed our check against the temperatures at which chlorosilanes and TiCl₄ begin to etch fluoride powders, which tests only an order. Over 17 cases, the energy of an atom's whole removal from one flat face in r²SCAN+rVV10 put 28 of 38 like pairs (74%) in the measured order, where the mark was 75% and chance gives 50%. Those cases rest on seven slabs, and no other ligand or sort of surface was tested. With two or more ligands on the atom, one search alone can miss a far lower form. "], "members": [{"member": "1", "note": "[surface] + H₂O → [vacancy] + AlF₂(OH) + HF. In r²SCAN+rVV10 the vacancy can heal by 0.7 eV.", "r²SCAN+rVV10": 6.15, "HSE06-D3(BJ)": 5.66, "rev-vdW-DF2": 5.2, "RPBE": 3.69, "ωB97M-V": 5.9}, {"member": "2", "note": "[surface] + 2 H₂O → [vacancy] + AlF(OH)₂ + 2 HF. In r²SCAN+rVV10 the vacancy can heal by 0.7 eV.", "r²SCAN+rVV10": 6.63, "HSE06-D3(BJ)": 6.12, "rev-vdW-DF2": 5.67, "RPBE": 4.19, "ωB97M-V": 6.37}, {"member": "3", "note": "[surface] + 3 H₂O → [vacancy] + Al(OH)₃ + 3 HF. In r²SCAN+rVV10 the vacancy can heal by 0.7 eV.", "r²SCAN+rVV10": 7.14, "HSE06-D3(BJ)": 6.61, "rev-vdW-DF2": 6.17, "RPBE": 4.71, "ωB97M-V": 6.86}], "agreement": {"margin": 0.03, "all methods but RPBE": {"on_each_member's_sign": {"agree": 3, "disagree": 0}, "on_each_pair's_order": {"agree": 3, "disagree": 0}}, "all methods": {"on_each_member's_sign": {"agree": 3, "disagree": 0}, "on_each_pair's_order": {"agree": 3, "disagree": 0}}, "HSE06-D3(BJ) against r²SCAN+rVV10": {"on_each_member's_sign": {"agree": 3, "disagree": 0}, "on_each_pair's_order": {"agree": 3, "disagree": 0}, "mean_difference": -0.51, "mean_absolute_difference_as_percent_of_the_mean_size": 7.7, "mean_absolute_difference_in_changes_between_members_as_percent_of_their_mean_size": 4.0}, "rev-vdW-DF2 against r²SCAN+rVV10": {"on_each_member's_sign": {"agree": 3, "disagree": 0}, "on_each_pair's_order": {"agree": 3, "disagree": 0}, "mean_difference": -0.96, "mean_absolute_difference_as_percent_of_the_mean_size": 14.5, "mean_absolute_difference_in_changes_between_members_as_percent_of_their_mean_size": 2.0}, "ωB97M-V against r²SCAN+rVV10": {"on_each_member's_sign": {"agree": 3, "disagree": 0}, "on_each_pair's_order": {"agree": 3, "disagree": 0}, "mean_difference": -0.263, "mean_absolute_difference_as_percent_of_the_mean_size": 4.0, "mean_absolute_difference_in_changes_between_members_as_percent_of_their_mean_size": 3.0}, "RPBE against r²SCAN+rVV10": {"on_each_member's_sign": {"agree": 3, "disagree": 0}, "on_each_pair's_order": {"agree": 3, "disagree": 0}, "mean_difference": -2.44, "mean_absolute_difference_as_percent_of_the_mean_size": 36.8, "mean_absolute_difference_in_changes_between_members_as_percent_of_their_mean_size": 3.0}}}, {"quantity": "the energy of the whole removal from the bulk crystal, in eV", "methods_and_checks": ["A model of a step in thermal atomic layer etching. Materials and reagents are varied systematically, so this pair needn't be a known or workable etch. Each value is the energy of its equation's right side less the left, so a large positive one is a very unfavourable step. What isn't in square brackets is a gas. Each gas is the one written molecule, though some would condense or form dimers, as those of Al and Ga do strongly. Plane-wave PAW DFT, with no zero-point terms. Learned potentials proposed the structures, r²SCAN+rVV10 converged them, and any other method is a single point on those. RPBE has no dispersion term, so can put a state that dispersion binds, as it does a large adsorbed molecule, far too high. This sort missed our check against the temperatures at which chlorosilanes and TiCl₄ begin to etch fluoride powders, which tests only an order. Over 17 cases, the energy of an atom's whole removal from one flat face in r²SCAN+rVV10 put 28 of 38 like pairs (74%) in the measured order, where the mark was 75% and chance gives 50%. Those cases rest on seven slabs, and no other ligand or sort of surface was tested. With two or more ligands on the atom, one search alone can miss a far lower form. "], "members": [{"member": "1", "note": "[Al's share of the crystal] + H₂O → AlF₂(OH) + HF.", "r²SCAN+rVV10": 3.88, "HSE06-D3(BJ)": 3.56, "rev-vdW-DF2": 3.27, "RPBE": 2.27, "ωB97M-V": 3.69}, {"member": "2", "note": "[Al's share of the crystal] + 2 H₂O → AlF(OH)₂ + 2 HF.", "r²SCAN+rVV10": 4.37, "HSE06-D3(BJ)": 4.03, "rev-vdW-DF2": 3.74, "RPBE": 2.76, "ωB97M-V": 4.16}, {"member": "3", "note": "[Al's share of the crystal] + 3 H₂O → Al(OH)₃ + 3 HF.", "r²SCAN+rVV10": 4.88, "HSE06-D3(BJ)": 4.52, "rev-vdW-DF2": 4.24, "RPBE": 3.28, "ωB97M-V": 4.65}], "agreement": {"margin": 0.03, "all methods but RPBE": {"on_each_member's_sign": {"agree": 3, "disagree": 0}, "on_each_pair's_order": {"agree": 3, "disagree": 0}}, "all methods": {"on_each_member's_sign": {"agree": 3, "disagree": 0}, "on_each_pair's_order": {"agree": 3, "disagree": 0}}, "HSE06-D3(BJ) against r²SCAN+rVV10": {"on_each_member's_sign": {"agree": 3, "disagree": 0}, "on_each_pair's_order": {"agree": 3, "disagree": 0}, "mean_difference": -0.34, "mean_absolute_difference_as_percent_of_the_mean_size": 7.8, "mean_absolute_difference_in_changes_between_members_as_percent_of_their_mean_size": 4.0}, "rev-vdW-DF2 against r²SCAN+rVV10": {"on_each_member's_sign": {"agree": 3, "disagree": 0}, "on_each_pair's_order": {"agree": 3, "disagree": 0}, "mean_difference": -0.627, "mean_absolute_difference_as_percent_of_the_mean_size": 14.3, "mean_absolute_difference_in_changes_between_members_as_percent_of_their_mean_size": 3.0}, "ωB97M-V against r²SCAN+rVV10": {"on_each_member's_sign": {"agree": 3, "disagree": 0}, "on_each_pair's_order": {"agree": 3, "disagree": 0}, "mean_difference": -0.21, "mean_absolute_difference_as_percent_of_the_mean_size": 4.8, "mean_absolute_difference_in_changes_between_members_as_percent_of_their_mean_size": 4.0}, "RPBE against r²SCAN+rVV10": {"on_each_member's_sign": {"agree": 3, "disagree": 0}, "on_each_pair's_order": {"agree": 3, "disagree": 0}, "mean_difference": -1.61, "mean_absolute_difference_as_percent_of_the_mean_size": 36.7, "mean_absolute_difference_in_changes_between_members_as_percent_of_their_mean_size": 1.0}}}]}